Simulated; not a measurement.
{"formula": "Lu4Ni13C4", "space_group": "Cmmm", "property": "orbital make-up of the electronic states", "method": {"name": "r²SCAN, with Löwdin's projections of the states", "program": "our DFT code", "known_error": "In our tests on 61 crystals, our DFT code and VASP agreed within 0.05 eV on a centre and 1 point on a share nine times in ten, but another choice of orbitals often changes a share by 10 to 60% of itself, and typically moves a centre by 0.1 eV, or by 0.3 for an early metal's d and 0.7 for a metal's p."}, "notes": ["Our DFT code projects the states on free atoms' orbitals, made orthogonal by Löwdin's method, and our own script averages over energy, so counts and shares are approximate.", "A shell's centre is the mean energy of the middle 80% of its filled states, over all its element's atoms, and its marks are the means around their 10% and 90% points. Its count includes its share of the bonds, so a formally empty shell has one too.", "Energies are from the Fermi level, and states are counted down to −12 eV, or −17 for Lu 5d and C 2p. A shell may have gaps between its marks, so its centre is a mean and needn't be a level. Weight in a distant band can pull a mark far out, and the centre too.", "Densities of states are of both spins, and are converged to about 5%, except beside narrow peaks and in dips. Those at the Fermi level are averaged over about 0.1 eV, so beside a steep edge they take in its tail.", "The rest of the states lies in shells that aren't named, such as most elements' outer s, or in no orbital, as between the atoms. Most metals' empty p shells aren't projected on, so their neighbours' counts and shares take in part of that weight.", "The d shell of Lu is wide enough to take in part of the neighbours' states, so its weight in the filled states and at the Fermi level can be too high.", "r²SCAN puts Lu's filled 4f levels too high, so their centre is too shallow.", "These states are calculated without spin–orbit coupling, which would split Lu 4f."], "structure": {"cell": {"a": 11.557, "b": 11.822, "c": 3.788}, "sites": [["Lu", "4g", 0.1517, 0, 0], ["Lu", "4i", 0, 0.313, 0], ["Ni", "2c", 0.5, 0, 0.5], ["Ni", "4e", 0.25, 0.25, 0], ["Ni", "4g", 0.3765, 0, 0], ["Ni", "8q", 0.1071, 0.1777, 0.5], ["Ni", "8q", 0.1829, 0.3921, 0.5], ["C", "4f", 0.25, 0.25, 0.5], ["C", "4j", 0, 0.0574, 0.5]], "relaxed_in": "r²SCAN", "starting_structure": "a calculated one from the Materials Project"}, "values": {"filled_shells": {"Lu 5d": {"electrons_per_atom": 2.2, "centre_eV": -3.02, "lower_mark_eV": -6.7, "upper_mark_eV": -0.8}, "Lu 4f": {"electrons_per_atom": 14.0, "centre_eV": -4.7, "lower_mark_eV": -4.9, "upper_mark_eV": -4.5}, "Ni 3d": {"electrons_per_atom": 8.8, "centre_eV": -2.2, "lower_mark_eV": -4.0, "upper_mark_eV": -0.8}, "C 2p": {"electrons_per_atom": 3.5, "centre_eV": -5.75, "lower_mark_eV": -8.1, "upper_mark_eV": -2.0}}, "states_at_the_fermi_level_per_eV_per_atom": 0.47, "mean_states_per_eV_per_atom_in_ranges_from_the_fermi_level": {"−1.5 to 0 eV": 1.21, "−0.3 to 0 eV": 0.49, "0 to 0.3 eV": 0.49, "0 to 1.5 eV": 0.41}, "shares_at_the_fermi_level_percent": {"Ni 3d": 68, "Lu 5d": 10, "C 2p": 9, "the rest": 13}, "states_at_the_fermi_level_per_eV_per_atom_of_its_element": {"Lu 5d": 0.24, "Lu 4f": 0.002, "Ni 3d": 0.51, "C 2p": 0.22}}, "ground_state": {"method": "r²SCAN", "program": "our DFT code", "energy_above_hull_meV_per_atom": 0, "magnetic_order": "none"}, "notes_on_the_results": {"notes": ["Within 1.5 eV of the Fermi level the density of states, per eV and atom and averaged over about 0.1 eV, is highest (2.14) at the lower end of that range. Within 1.5 eV of the Fermi level it is lowest (0.27) at +1.05 eV."]}, "run_times": {"this_property": ["Our DFT code, r²SCAN single point with density of states (21 atoms, 225 k-points, 1,088-point k-mesh for the density of states): 1.7 min on 16 vCPUs (AMD EPYC)."]}}